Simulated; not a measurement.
{"formula": "Sr3YRhO6", "space_group": "R-3c", "property": "lattice thermal conductivity", "of": {"temperature_K": 300}, "method": {"name": "the phonons' Boltzmann equation with three-phonon, four-phonon and isotope scattering, and wave-like tunnelling between branches, on forces from r²SCAN", "program": "The DFT code, phono3py 4.13 and FourPhonon 1.3, with our own scripts for the force constants", "known_error": "In our test of r²SCAN near 300 K on 44 crystals that are bonded in three dimensions, it lay typically 13% above single crystals' measured values and 50% above polycrystals', and one in ten was off by a factor of 2."}, "notes": ["The crystal is taken as perfectly ordered, and any mixing of its elements on one kind of site, as in a solid solution, would usually lower the conductivity, and greatly if their masses differ widely.", "The conductivity is a mean over directions, for the perfect lattice as it is at 0 K, whether or not that survives to this temperature.", "The force constants were fitted to the forces in 64 randomly displaced supercells, with Born charges found by perturbation theory with r²SCAN.", "The strongest bonds set the cubic forces' share, which says little of a loosely held atom.", "The carriers' medians are weighted by the heat that each mode carries, and that of the free path needn't be the product of the other two. These medians follow whichever modes still carry the heat, so more scattering can raise them.", "Branches are counted from the lowest at each wavevector.", "The phonons' mesh has 375 wavevectors, and a listed mode's share of the heat is that of all its equivalent wavevectors together. The modes nearest Γ also stand for the longer waves that the mesh misses, so their shares, and those of the lowest frequencies, depend on the mesh.", "Tunnelling between branches is in the conductivity, and is left out of the shares of the heat and of the medians.", "The grains' walls are taken to scatter every phonon. The values by axis within one grain have the bulk crystal's tunnelling.", "Wavevectors q are in the reciprocal axes of the conventional cell.", "The remaining notes are on the crystal's structure and ground state.", "In our tests on compounds of Rh, Ir, Pd, Pt or Au with oxygen or a halogen, the gap in r²SCAN was typically 30 to 50% narrower than HSE06's, which may itself be too wide."], "structure": {"cell": {"a": 9.775, "c": 11.335}, "sites": [["Sr", "18e", 0.3696, 0, 0.25], ["Y", "6a", 0, 0, 0.25], ["Rh", "6b", 0, 0, 0], ["O", "36f", 0.0226, 0.179, 0.3877]], "relaxed_in": "r²SCAN", "starting_structure": "a calculated one from the Materials Project"}, "values": {"conductivity_W_per_m_K": 6.0, "conductivity_by_axis_W_per_m_K": {"a": 4.7, "b": 4.7, "c": 8.5}, "isotopically_pure_conductivity_W_per_m_K": 6.0, "conductivity_in_100_nm_grains_W_per_m_K": 4.4, "conductivity_by_axis_within_one_100_nm_grain_W_per_m_K": {"a": 3.5, "b": 3.5, "c": 6.3}, "frequency_below_which_heat_is_carried_in_100_nm_grains_cm-1": {"50%": 89, "90%": 221}, "percent_of_heat_by_the_lowest_three_branches_in_100_nm_grains": 56, "lattice_thermal_diffusivity_mm2_per_s": 2.5, "isochoric_heat_capacity_MJ_per_m3_K": 2.42, "heat_carriers": {"median_free_path_nm": 22, "median_speed_km_per_s": 3.1, "median_lifetime_ps": 6.7, "percent_of_heat_capacity_that_carries_half_the_heat": 1.4}, "frequency_below_which_heat_is_carried_cm-1": {"50%": 78, "90%": 201}, "percent_of_heat_by_frequency_cm-1": {"0 to 50": 30, "50 to 100": 38, "100 to 150": 16, "150 to 200": 6, "200 to 250": 5, "250 to 300": 2, "over 300": 3}, "percent_of_heat_by_branch": {"1": 19, "2": 22, "3": 25, "4": 5, "5": 3, "6": 1, "7 to 66": 25}, "modes_that_carry_the_most_heat": [{"branch": 3, "at": "q = (1/5, 0, 0)", "equivalent_wavevectors": 6, "frequency_cm-1": 44, "speed_km_per_s": 5.5, "lifetime_ps": 21, "percent_of_heat": 4.8}, {"branch": 3, "at": "q = (0, 0, 1/5)", "equivalent_wavevectors": 2, "frequency_cm-1": 39, "speed_km_per_s": 6.5, "lifetime_ps": 52, "percent_of_heat": 4.2}, {"branch": 1, "at": "q = (1/5, 0, 0)", "equivalent_wavevectors": 6, "frequency_cm-1": 24, "speed_km_per_s": 3.1, "lifetime_ps": 39, "percent_of_heat": 2.8}, {"branch": 2, "at": "q = (1/5, 0, 0)", "equivalent_wavevectors": 6, "frequency_cm-1": 26, "speed_km_per_s": 3.3, "lifetime_ps": 31, "percent_of_heat": 2.6}, {"branch": 3, "at": "q = (1/5, 0, 1/5)", "equivalent_wavevectors": 6, "frequency_cm-1": 59, "speed_km_per_s": 5.8, "lifetime_ps": 12, "percent_of_heat": 2.5}, {"branch": 3, "at": "q = (0, 1/5, 1/5)", "equivalent_wavevectors": 6, "frequency_cm-1": 56, "speed_km_per_s": 5.7, "lifetime_ps": 12, "percent_of_heat": 2.4}, {"branch": 2, "at": "q = (0, 1/5, 1/5)", "equivalent_wavevectors": 6, "frequency_cm-1": 35, "speed_km_per_s": 3.5, "lifetime_ps": 30, "percent_of_heat": 2.3}, {"branch": 2, "at": "q = (1/5, 0, 1/5)", "equivalent_wavevectors": 6, "frequency_cm-1": 34, "speed_km_per_s": 3.5, "lifetime_ps": 30, "percent_of_heat": 2.2}], "heat_capacity_weighted_anharmonic_linewidth_percent_of_frequency": 1.6, "cubic_forces_at_classical_thermal_displacements_percent_of_harmonic": 14, "four_phonon_percent_of_heat_carrying_phonons_scattering": 6, "tunnelling_percent_of_conductivity": 8}, "ground_state": {"method": "r²SCAN", "program": "dft", "energy_above_hull_meV_per_atom": 0, "magnetic_order": "none"}, "notes_on_the_results": {"notes": ["The conductivity would be 6% higher without four-phonon scattering, and unchanged in the relaxation-time approximation.", "Our own correction for the longest sound waves, which phono3py's mesh samples poorly, gives 11% of the conductivity.", "Tunnelling isn't calculated again for the mean values without four-phonon scattering, with one isotope of each element and in grains, but is held at 0.49 W/(m K).", "By the fitted force constants, the lowest optical mode at Γ is 108 cm⁻¹, moving the atoms mostly perpendicular to c, with 69% of its kinetic energy on Sr and 25% on Y; and the lowest mode of the waves that double the cell, at q = (1/2, 0, 1/2), is 71 cm⁻¹, moving the atoms mostly perpendicular to c, with 51% of its kinetic energy on Sr, 19% on Y, 16% on O and 14% on Rh.", "A separate calculation of its harmonic spectrum, by frozen waves, found no imaginary mode at its own wavevectors."]}, "run_times": {"this_property": ["Drawing of randomly displaced supercells: 3 s on 4 vCPUs (AMD EPYC).", "r²SCAN single point, 56 runs: from 12 s (88 atoms, 4 k-points) to 39 s (110 atoms, 2×2×2 k-mesh) on 16 vCPUs (AMD EPYC), summing to 18 min.", "r²SCAN single point, 12 runs (66 atoms, 4 k-points): 30 to 37 s each on 4 vCPUs (AMD EPYC), summing to 6.8 min.", "r²SCAN DFPT permittivity and Born charges with their ground state (22 atoms, 54 k-points, further k-points of its own for the field's response): 15 s on 16 vCPUs (AMD EPYC).", "phono3py and FourPhonon, phonon Boltzmann transport with three-phonon scattering and randomly sampled four-phonon processes, after a fit of force constants to given forces (22 atoms, 375 three-phonon q-points): 5.7 min on 16 vCPUs (AMD EPYC).", "Together these used 7.0 vCPU-hours."]}}